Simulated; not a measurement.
{"property": "capture of carriers at a defect's level", "host": "diamond", "formula": "C", "space_group": "Fd-3m", "defect": "Mg on a site of C next to Mg on a site of C", "symbol": "Mg_C–Mg_C", "level": "(+1/0)", "series": ["Capture at the levels of Mg_C–Mg_C in diamond", "Capture at the (+1/0) level of Mg_C in diamond, alone and with a neighbouring defect"], "method": "Every value is calculated by DFT, and not measured, in our plane-wave PAW DFT code. Each is under its method's name: the screened hybrid HSE06; DD-r²SCAN, which is r²SCAN with a share of 1/ε∞ = 0.173 of unscreened exact exchange; the middle-range hybrid HISS; or plain r²SCAN, whose gap is too narrow. The cell has 216 sites, on r²SCAN's lattice, with a shifted 2×2×2 k-mesh and smooth cutoffs centred on 390 eV (HSE06, DD-r²SCAN, HISS and r²SCAN). Each charge's start came from a search of many sites, shapes and spins in r²SCAN and HSE06, on an earlier build, or from further HSE06 relaxations that bettered it. HSE06 relaxed those starts. To find two states that a downhill path joins, one charge's structure is then given the other charge and relaxed. Each method relaxed both states at those spins, and followed each along the line through the minima, with closed shells kept unpolarised. Lower electronic states were searched for at both minima's structures, and not at the other points. The points take a looser SCF tolerance than the default, which moved a test's energy by under 0.2 meV. Where the carrier leaves its orbital on the defect, the difference of the two curves is extended as a straight line. Levels have Kumagai and Oba's correction (Phys. Rev. B 89, 195205), and count from that method's own band edges. Cross-sections follow Alkauskas, Yan and Van de Walle (Phys. Rev. B 90, 075202), on each method's anharmonic curves. All take HSE06's electron–phonon coupling with the bands within 26 meV of the edge, uncorrected for the cell's charge, and a point charge's Sommerfeld factor at HSE06's harmonic mean mass. That analysis is by our own code. There is no spin–orbit coupling, dispersion term, vibrational entropy or narrowing of the gap by vibrations.", "lab_check": {"result": "This kind missed most of the marks that were set before it was compared with measurements. Only its levels passed. The figures are HSE06's, mostly for Si, Ge and GaN, and no gate oxide or silicon nitride was checked.", "levels": "Passed in HSE06 and DD-r²SCAN, and missed in the other two. 55 of 57 were found, and missed by 0.13 eV on average (10% of the gap), and by up to 0.67. DD-r²SCAN's missed by 0.13, HISS's by 0.18 and r²SCAN's by 0.28. Differences within a host missed by 0.14 eV, which is 90% of their mean size, though those over 0.2 eV had the right sign in 93% of pairs. The only three in oxides (Ga₂O₃ and ZnO) were all about 0.4 eV too shallow (34 to 71% of their depth). HSE06's gaps of GaN and AlN are 8% too narrow, and the other hybrids' 5 to 16% too wide. Oxides' gaps may be further off.", "relaxation_energies": "Missed. 20 were too large by 0.17 eV on average (53% of the measured mean), as an offset and not a factor, and the other hybrids' were larger still. In GaN about 0.07 eV of that comes from how the measured ones are defined. Changes within a host were good to 28%, and those over 0.1 eV had the right sign in 96% of pairs. Ten phonon energies were 37% too low, largely as they leave out the ions beyond the cell.", "light": "Missed. All 16 energies were too low, by 0.45 eV on average (17%; DD-r²SCAN's missed by 12% and HISS's by 11%) and by up to 1.3 in ZnO, though changes over 0.2 eV within a host all had the right sign. Ten widths in GaN were within 11% on average, but their order was unreliable.", "cross_sections": "Missed badly. 30 of 44 got a value. The 16 that release under three times their relaxation energy were off by a median factor of 10, and by up to 10⁵. The other 14 were off by a median factor of about 6,000, and by up to 10¹⁰ or more, nearly all too low, as were all 7 at attractive centres.", "barriers": "Missed. The cross-sections' own had a value for only 11, which missed by 0.02 eV on average, or as much as their size. Of the 16 classical barriers on the curves, 8 were under 0.1 eV, and the rest were 0.12 to 2.3 eV. So a high barrier or a small cross-section here doesn't show that the real capture is slow."}, "known_error": "A random sample, of 69 levels of 25 defects, was repeated in HSE06 in a cell about twice as large, at one k-point. In gaps over 2 eV the levels moved by 0.3% of the gap on average, the relaxation energies by 1.5% of their mean and the barriers by 5% of theirs. In narrower gaps those were 1.3%, 7% and 27%, the last mostly in a few cases. Cross-sections typically moved under twofold, but at worst by over 10⁵ (in Ge). By the later, fuller set of those repeats, about one in nine distances between the minima, and one in seven Huang–Rhys factors, moved by 10% or more. Searching 26 crossings in all coordinates changed their barriers by about 20% of their mean, and lowered 5 by over 0.1 eV. In a small cell, VASP's HSE06 repeated 172 sums of the two relaxation energies to 0.3% of their mean in the wider gaps, and to 0.5% in the narrower. In one more it ended in another electronic state, and was 55% higher. A barrier that rests on an extended curve is rough. Searching 61 defects again, with three times the random moves, found a lower state at 7 of their 183 stable charges (4%).", "definitions": "Q is the mass-weighted distance along the straight line from the higher charge's minimum (x = 0) to the lower's (x = 1). A charge's relaxation energy is its energy at the other's structure above its own minimum. Its phonon energy is from the cell's curvature along Q about that minimum, and its Huang–Rhys factor counts the phonons in its relaxation. A barrier on the curves is the least classical energy at which the two states meet, with the carrier at its band's edge. Tunnelling or a crossing off the line can make a real activation energy far lower, and a repulsive centre's field adds to it. Marcus's is (released − λ)²/4λ, for the mean relaxation energy λ, where the two are within twofold. A capture is inverted if it releases more than the final charge's relaxation energy. Light's energies are vertical ones, between the level and that band's edge. They're given where they lie in the gap and both charges keep the carrier on the defect, and don't show that it glows. A width is at half height, for a Gaussian. It takes one vibration along the line for all those in the cell, and so is narrower than they would give wherever soft and stiff ones both take part. A cross-section is for direct capture by many phonons alone, into one final structure, and is the coefficient over √(3kT/m), with the density-of-states mass. It leaves out capture through excited or hydrogen-like states, other vibrations, Auger capture and light, so a real one can be far larger. The carrier is taken to be in its band, though many oxides trap holes by themselves. A host's atom between the sites, with an empty site beside it, has sometimes just swung aside by about 1 Å, with its bonds whole. A small v is a vacancy.", "notes_with_values_in_HSE06_unless_they_name_another_method": ["Some of these results are doubtful; see the notes after them."], "band_gap_eV": {"HSE06": 5.29, "DD-r²SCAN": 5.59, "HISS": 6.02, "r²SCAN": 4.36}, "level_above_valence_band_eV": {"HSE06": 0.51, "DD-r²SCAN": 0.61, "HISS": 0.68, "r²SCAN": 0.31}, "distance_between_the_minima_u½Å": {"HSE06": 0.44, "DD-r²SCAN": 0.51, "HISS": 0.67, "r²SCAN": 0.17}, "longest_move_of_an_atom_Å": {"HSE06": 0.07, "DD-r²SCAN": 0.08, "HISS": 0.1, "r²SCAN": 0.01}, "states": [{"charge": 1, "net_spin_μB": 1, "structure_in_HSE06": "One Mg lies 0.57 Å from a 4-fold site of C, with 8 C at 1.99 to 2.59 Å and 1 Mg at 2.13 Å. One Mg lies between the sites, with 9 C at 1.83 to 2.08 Å and 1 Mg at 2.13 Å. Those two atoms are 2.13 Å apart.", "relaxation_is_a_rough_one_from_an_extended_curve_in": "r²SCAN", "relaxation_energy_eV": {"HSE06": 0.09, "DD-r²SCAN": 0.1, "HISS": 0.27, "r²SCAN": 0.04}, "phonon_energy_meV": {"HSE06": 73, "DD-r²SCAN": 73, "HISS": 72, "r²SCAN": 107}, "Huang_Rhys_factor": {"HSE06": 1.2, "DD-r²SCAN": 1.4, "HISS": 3.7, "r²SCAN": 0.37}}, {"charge": 0, "net_spin_μB": 2, "structure_in_HSE06": "One Mg lies 0.61 Å from a 4-fold site of C, with 6 C at 2.02 to 2.22 Å and 1 Mg at 2.08 Å. One Mg lies between the sites, with 9 C at 1.83 to 2.08 Å and 1 Mg at 2.08 Å. Those two atoms are 2.08 Å apart.", "relaxation_energy_eV": {"HSE06": 0.19, "DD-r²SCAN": 0.24, "HISS": 0.35, "r²SCAN": 0.04}, "phonon_energy_meV": {"HSE06": 92, "DD-r²SCAN": 90, "HISS": 85, "r²SCAN": 110}, "Huang_Rhys_factor": {"HSE06": 2.0, "DD-r²SCAN": 2.6, "HISS": 4.1, "r²SCAN": 0.37}}], "electron_capture": {"reaction": "Mg_C–Mg_C(+1) + e⁻ → Mg_C–Mg_C(0)", "centre": "attractive", "energy_released_eV": {"HSE06": 4.79, "DD-r²SCAN": 4.98, "HISS": 5.34, "r²SCAN": 4.05}, "barrier_rests_on_an_extended_curve_in": "HSE06 and HISS", "barrier_on_the_curves_eV": {"HSE06": "over 2.5", "DD-r²SCAN": "over 2.5", "HISS": "over 2.5", "r²SCAN": "over 2.5"}, "Marcus's_barrier_eV": {"HISS": "over 2.5", "r²SCAN": "over 2.5"}, "emitted_light_eV": {"HSE06": 4.6, "DD-r²SCAN": 4.74, "HISS": 4.99, "r²SCAN": 4.01}, "its_width_at_0_K_eV": {"HSE06": 0.33, "DD-r²SCAN": 0.36, "HISS": 0.4, "r²SCAN": 0.16}, "absorbed_light_that_frees_the_carrier_eV": {"HSE06": 4.87, "DD-r²SCAN": 5.08, "HISS": 5.6}, "doubts_on_the_cross_section": "In HSE06 the capture releases over three times its relaxation energy, where one vibration gives far too little, and other routes usually take over. An attractive centre often captures much faster through its hydrogen-like states.", "direct_multiphonon_cross_section_at_300_K_cm²": {"HSE06": "under 1e-24", "DD-r²SCAN": "under 1e-24", "HISS": "under 1e-24", "r²SCAN": "under 1e-24"}, "in_HSE06": {"coupling_eV_per_u½Å": 0.079, "coupling_taken_at": "Mg_C–Mg_C(+1)", "Sommerfeld_factor_at_300_K": 17.0}}, "hole_capture": {"reaction": "Mg_C–Mg_C(0) + h⁺ → Mg_C–Mg_C(+1)", "centre": "neutral", "energy_released_eV": {"HSE06": 0.51, "DD-r²SCAN": 0.61, "HISS": 0.68, "r²SCAN": 0.31}, "barrier_rests_on_an_extended_curve_in": "HSE06, DD-r²SCAN, HISS and r²SCAN", "barrier_on_the_curves_eV": {"HSE06": "0.3 to 0.6, by where the extension begins", "DD-r²SCAN": "0.3 to 0.5, by where the extension begins"}, "Marcus's_barrier_eV": {"HISS": 0.11, "r²SCAN": 0.45}, "emitted_light_eV": {"HSE06": 0.42, "DD-r²SCAN": 0.51, "HISS": 0.42}, "its_width_at_0_K_eV": {"HISS": 0.28}, "absorbed_light_that_frees_the_carrier_eV": {"HSE06": 0.69, "DD-r²SCAN": 0.84, "HISS": 1.03, "r²SCAN": 0.35}, "direct_multiphonon_cross_section_at_300_K_cm²": {"HISS": 9.5e-16, "r²SCAN": 6e-16}, "in_HSE06": {"coupling_eV_per_u½Å": 0.12, "coupling_taken_at": "Mg_C–Mg_C(+1)", "Sommerfeld_factor_at_300_K": 1.0}}, "agreement_between_methods": {"the_level_lies": {"in the gap's lower half": "HSE06, DD-r²SCAN, HISS and r²SCAN"}, "the_lower_barrier_on_the_curves_is": {"the hole's": "HISS and r²SCAN"}, "the_electron's_capture_is": {"inverted": "HSE06, DD-r²SCAN, HISS and r²SCAN"}, "the_hole's_capture_is": {"inverted": "HSE06, DD-r²SCAN, HISS and r²SCAN"}, "range_of_λ_among_the_hybrids_as_percent_of_its_mean": 83}, "atoms_in_HSE06": {"orbital_that_takes_the_carrier": "By Löwdin's projections at x = 0.5 and one k-point, which can make like atoms differ, it has 34% on C6 (mostly p), 8% on C7 (mostly p), 7% on C2 (mostly p) and 7% on C1 (mostly p), and 11% on the half of the atoms that is furthest from the defect.", "bonds_and_near_distances_that_change_most_Å_from_+1_to_0": ["C6–Mg1 2.342 → 2.222", "Mg1–Mg2 2.130 → 2.084", "C8–Mg1 2.590 → 2.632", "C9–Mg1 2.590 → 2.632", "C6–Mg2 1.864 → 1.826", "C11–C10 1.544 → 1.518"], "columns": "atom | place at x = 0, in Å from the defect's middle | move to x = 1, in Å | moments at x = 0 and 1, in μB", "nearest_atoms": ["Mg1 | 0.62 -0.62 0.60 | -0.04 0.04 0.01 | 0.09 0.12", "Mg2 | -0.62 0.62 -0.60 | 0.01 -0.01 0.01 | -0.04 0.01", "C1 | -0.95 -1.15 -0.89 | 0.01 0.00 -0.02 | -0.04 0.02", "C2 | 1.15 0.95 -0.89 | 0.00 -0.01 -0.02 | -0.04 0.02", "C3 | -1.81 -0.14 -1.78 | 0.01 0.00 0.00 | 0.00 0.00", "C4 | 0.14 1.81 -1.78 | 0.00 -0.01 0.00 | 0.00 0.00", "C5 | -1.81 1.81 0.15 | 0.01 -0.01 0.01 | -0.02 0.00", "C6 | -0.98 0.98 1.20 | 0.04 -0.04 -0.02 | -0.31 0.02", "C7 | 1.95 -1.95 -0.05 | -0.02 0.02 0.01 | 0.32 0.36", "C8 | 2.75 -0.94 -0.84 | 0.00 0.00 0.00 | 0.03 0.03", "C9 | 0.94 -2.75 -0.84 | 0.00 0.00 0.00 | 0.03 0.03", "C10 | -1.77 -0.06 1.90 | -0.01 0.02 0.01 | -0.03 0.01", "C11 | -2.66 0.85 2.78 | 0.00 -0.01 0.00 | -0.04 0.00"]}, "curves_in_HSE06": {"columns": "x | Q in u½Å | the cell's energy in eV above its own minimum, of Mg_C–Mg_C(+1) | of Mg_C–Mg_C(0). Brackets mark a point that the curve leaves out, as one charge's electrons are changing their state there or before it, and a dash one that wasn't obtained.", "points": ["-4.42 | -1.95 | 2.589 | (3.925)", "-3.23 | -1.42 | 1.392 | (2.658)", "-2.12 | -0.93 | 0.603 | 1.585", "-1.08 | -0.47 | 0.154 | 0.752", "0.00 | 0.00 | 0.000 | 0.185", "0.25 | 0.11 | 0.007 | 0.106", "0.50 | 0.22 | 0.029 | 0.048", "0.75 | 0.33 | 0.062 | 0.012", "1.00 | 0.44 | (0.089) | 0.000", "1.85 | 0.82 | (0.294) | 0.151", "2.69 | 1.18 | (0.796) | 0.620", "3.49 | 1.54 | (1.617) | 1.422", "4.29 | 1.89 | (2.834) | 2.628"]}, "host_crystal": {"primitive_cell_Å": ["0.0000 1.7799 -1.7799", "-1.7799 -1.7799 0.0000", "0.0000 1.7799 1.7799"], "supercell_matrix": [[-3, 0, 3], [-3, 0, -3], [-3, -6, -3]], "nearest_image_Å": 10.7, "means_over_directions_in_r²SCAN": {"optical_permittivity": 5.78, "static_permittivity": 5.78}, "masses_of_one_band_and_valley_in_HSE06": {"electron": {"density_of_states": 0.48, "harmonic_mean": 0.37}, "hole": {"density_of_states": 0.61, "harmonic_mean": 0.33}}}, "notes_on_the_results": {"notes_with_values_in_HSE06_unless_they_name_another_method": ["In Mg_C–Mg_C(+1), Mg has left its site.", "Mg_C–Mg_C(+1) has opposed moments, and may be a broken-symmetry stand-in for its true spin state.", "In Mg_C–Mg_C(0), Mg has left its site.", "In HSE06 and DD-r²SCAN the carrier changes its orbital on the defect between the minima. The curves keep to one orbital, so barriers beyond that change are less sure.", "In HISS Mg_C–Mg_C(0) changes its electronic state on the way to the conduction band, probably as its remaining hole hops to the carrier's atom. Its curve is extended from before that change."]}, "run_times": ["HSE06 relaxation and search for lower electronic states in our DFT code, 3 runs (216 atoms): 26 to 39 s each on one H100.", "HSE06 in our DFT code: both charges' relaxations, the points of both curves, and the searches for lower electronic states (216 atoms): 325 s on one H100.", "HSE06 relaxation of the perfect supercell, and band edges in the primitive cell, in our DFT code (216 atoms): 9 s on one H200.", "HSE06 electron–phonon couplings with the band edges in our DFT code (216 atoms): 81 s on one H100.", "DD-r²SCAN in our DFT code: both charges' relaxations, the points of both curves, and the searches for lower electronic states (216 atoms): 331 s on one H100.", "DD-r²SCAN relaxation of the perfect supercell, and band edges in the primitive cell, in our DFT code (216 atoms): 15 s on one H200.", "HISS in our DFT code: both charges' relaxations, the points of both curves, and the searches for lower electronic states (216 atoms): 251 s on one H100.", "HISS relaxation of the perfect supercell, and band edges in the primitive cell, in our DFT code (216 atoms): 27 s on one H200.", "r²SCAN in our DFT code: both charges' relaxations, the points of both curves, and the searches for lower electronic states (216 atoms): 1,605 s on 32 vCPUs (AMD EPYC 9755).", "r²SCAN relaxation of the perfect supercell, and band edges in the primitive cell, in our DFT code (216 atoms): 27 s on 32 vCPUs (Intel Xeon)."]}